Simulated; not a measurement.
{"formula": "Cu2GeSe3", "space_group": "Cc", "property": "a calculation that gave no result", "of": {"calculation": "the study of a defect in DD-RSH-CAM", "settings": {"put": "vacancy", "on": "Se"}}, "method": {"name": "the study of a defect in DD-RSH-CAM, for the crystal as relaxed in r²SCAN", "program": "dft"}, "notes": ["The remaining notes are on the crystal's structure and ground state.", "r²SCAN puts Cu's and Ag's filled d levels too high, so such a compound's gap is typically 0.6 to 1.1 eV too narrow, and can close."], "structure": {"cell": {"a": 6.784, "b": 11.822, "c": 6.826, "beta": 109.16}, "sites": [["Cu", "4a", 0, 0.0842, 0], ["Cu", "4a", 0.0117, 0.2521, 0.5025], ["Ge", "4a", 0.0228, 0.4129, 0.0196], ["Se", "4a", 0.3798, 0.0847, 0.1314], ["Se", "4a", 0.3851, 0.2498, 0.6321], ["Se", "4a", 0.3931, 0.4151, 0.1281]], "relaxed_in": "r²SCAN", "starting_structure": "a measured one from the Crystallography Open Database"}, "ground_state": {"method": "r²SCAN", "program": "dft", "energy_above_hull_meV_per_atom": 12, "magnetic_order": "none"}, "notes_on_the_results": {"notes": ["In r²SCAN the crystal has almost no gap, so it has no permittivity from which to take a share of exact exchange."]}}